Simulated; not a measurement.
{"formula": "La4Ni3O10", "space_group": "Cmce", "property": "surface energy and work function", "of": {"face": "(0 1 0)", "termination": "O, with La at 0.49 Å beneath it as cut"}, "method": {"name": "r²SCAN on a slab", "program": "dft", "known_error": "In our r²SCAN tests on four faces of Fe and Ni, work functions were 0.25 to 1.0 eV too low, and Fe's mean surface energy matched measurement; other magnets' are untested."}, "notes": ["The slab was started in the crystal's magnetic order, and no other was tried at the face.", "The surface stress is rough: in our test on one face of a metal, it went from 0.8 to 1.9 N/m with the mesh and the thickness.", "The moments are sizes, for each element's outermost atoms, however deep those lie. Each is within a sphere whose radius is about 0.4 of its atom's shortest bond, so a change in that bond at the face changes the value by that alone.", "The cut breaks 13.5 La–O (2.39 Å) bonds per nm², for the two new faces together.", "The slab's atoms weren't shaken in DFT, so any distortion that orders the orbitals at the face may have been missed. In our tests with a U on six faces whose ions have a choice of orbitals, shaking lowered two surface energies, by 12 and 23%.", "The slab is bare and stoichiometric. A learned potential (PET-OMat) chose its cut and starting positions, from which r²SCAN relaxed it. A reconstruction may have been missed, and no other thickness was tried.", "The remaining notes are on the crystal's structure and ground state.", "Without a U, r²SCAN can turn an insulating oxide or halide with moments into a metal.", "r²SCAN can give a metal moments that are too large, or that the real one lacks, and can choose the wrong order."], "caution": "Some of these results are doubtful; see the notes after them.", "structure": {"cell": {"a": 5.407, "b": 27.871, "c": 5.498}, "sites": [["La", "8f", 0, 0.0677, 0.4984], ["La", "8f", 0, 0.1987, 0.4898], ["Ni", "4a", 0, 0, 0], ["Ni", "8f", 0, 0.1386, 0.998], ["O", "8e", 0.25, 0.0099, 0.25], ["O", "8e", 0.25, 0.1322, 0.25], ["O", "8e", 0.25, 0.3536, 0.25], ["O", "8f", 0, 0.0675, 0.9372], ["O", "8f", 0, 0.2162, 0.0409]], "relaxed_in": "r²SCAN", "starting_structure": "a measured one from the Crystallography Open Database", "slab": {"atoms": 34, "thickness_A": 13.9, "surface_cell": {"a": 5.41, "b": 5.5, "gamma": 90.0}}}, "values": {"surface_energy_J_per_m2": 1.0, "work_function_eV": 2.86, "tensile_surface_stress_averaged_over_directions_N_per_m": 2.4, "outer_atoms_move_out_from_slab_middle_A": {"O": -0.04}, "moment_within_spheres_of_topmost_atoms_μB": {"Ni": 1.27}, "their_moment_within_spheres_in_the_crystal_μB": {"Ni": 1.3}}, "ground_state": {"method": "r²SCAN", "program": "dft", "energy_above_hull_meV_per_atom": 0, "magnetic_order": "ferromagnetic", "kind_of_order_is_decided_in_this_method": false}, "notes_on_the_results": {"notes": ["In r²SCAN+U (U = 2.4 eV on Ni) the crystal is a metal. Here it's relaxed and cut without the U, which our slabs keep only for closed shells, or for magnets with a clear gap. The slab's d or f electrons may still have settled in other orbitals than the crystal's, which isn't checked directly.", "The remaining notes are on the crystal's structure and ground state.", "The magnetic order is undecided, since the lowest states are too close to rank with confidence."]}, "run_times": {"this_property": ["The learned potential PET-OMat, first guess at the structure, which DFT may not use (34 atoms): 10 s on 4 vCPUs (AMD EPYC).", "The learned potential PET-OMat, screening and relaxations of candidate slabs, 4 runs: from 67 s (at most 96 atoms, 1 face) to 4.8 min (at most 150 atoms, 11 faces) on 16 vCPUs (Intel Xeon), summing to 9.8 min.", "r²SCAN relaxation in a fixed cell, 3 runs (spin-polarised, cell with vacuum): from 74 s (34 atoms, 49 k-points, 6 steps) to 7.9 min (68 atoms, 21 k-points, 8 steps) on 16 vCPUs (AMD EPYC), summing to 16 min.", "r²SCAN single point, 6 runs (spin-polarised): from 95 s (34 atoms, 100 k-points, cell with vacuum) to 8.3 min (68 atoms, 40 k-points, cell with vacuum) on 16 vCPUs (AMD EPYC), summing to 24 min.", "Together these used 13 vCPU-hours.", "These runs were for 3 cuts of its faces together."]}}